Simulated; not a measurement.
{"formula": "Ba2NpZrO6", "space_group": "C2/m", "property": "relaxed structure and formation energy", "method": {"name": "r²SCAN", "program": "dft", "known_error": "On compounds of Pa to Cm in our tests, with or without rVV10, it missed over 50 measured formation enthalpies by 0.07 to 0.08 eV per atom and 147 volumes by 2.2% on average."}, "notes": ["A learned potential took the relaxation's first steps, and DFT finished it. No distortion of lower symmetry was looked for, except any that an order of spins or orbitals brings, so the crystal may be unstable against one.", "The values with spin–orbit coupling rest on a further run, with no atom moved and the spins started along c. All the others leave it out. With Pa to Cm we haven't tested the coupling's effect on the formation energy against measurement, and it can differ much between functionals and between programs.", "The hull is built from a list of measured and predicted phases of these elements, in the same method. Most of those were relaxed by a learned potential and then loosely by DFT, which in a few left the potential's cell as it was.", "In our tests the cohesive energies of 22 transition metals missed by 0.4 eV per atom on average, and a compound carries its elements' errors in proportion.", "In our tests the cohesive energies of Th to Cm missed by up to 1 eV per atom.", "A label such as O1 counts that element's sites, in the structure's order.", "The formation energy is relative to bcc Ba, α-Np, ω-Zr (lower in r²SCAN than its usual form) and O₂ molecules.", "Our list of phases has no other structure of this formula, so none was compared.", "A partly filled 5f shell has several states in r²SCAN, and a calculation can end in one that is up to 0.1 eV per atom above the lowest, with another gap and another ranking of the magnetic orders.", "The moments on neptunium are the spins alone, without the orbital moment, which opposes the spin and is usually as large or larger. The real moments on neptunium, and their order, may be quite different, or they may vanish.", "Neptunium has no stable isotope, so this crystal is radioactive.", "Its gap is called direct or indirect in the zone of the magnetic cell, which is twice as large as the crystal's primitive cell and folds its bands. r²SCAN puts the filled 5f levels of neptunium too high and the empty ones too low, so the real gap may be much wider than r²SCAN's, as it was by 1.5 to 2 eV in our tests of three dioxides.", "r²SCAN can choose the wrong magnetic order, or give one to a crystal that really has none."], "structure": {"cell": {"a": 10.516, "b": 6.078, "c": 6.117, "beta": 125.42}, "sites": [["Ba", "4i", 0.2494, 0, 0.7455], ["Np", "2a", 0, 0, 0], ["Zr", "2d", 0, 0.5, 0.5], ["O", "4i", 0.2575, 0, 0.1976], ["O", "8j", 0.0319, 0.2565, 0.29]], "relaxed_in": "r²SCAN", "before_relaxation": {"source": "a calculated one from the Open Quantum Materials Database", "space_group": "P-1", "cell": {"a": 6.072, "b": 6.083, "c": 6.089, "alpha": 60.16, "beta": 60.6, "gamma": 60.24}, "sites": [["Ba", "2i", 0.2472, 0.2493, 0.2548], ["Np", "1a", 0, 0, 0], ["Zr", "1h", 0.5, 0.5, 0.5], ["O", "2i", 0.2123, 0.3025, 0.7131], ["O", "2i", 0.2346, 0.7836, 0.7012], ["O", "2i", 0.3238, 0.7458, 0.1925]]}}, "values": {"formation_energy_eV_per_atom": -3.504, "energy_above_hull_meV_per_atom": 11, "cohesive_energy_eV_per_atom": 6.62, "band_gap_eV": 1.76, "gap_is_direct": true, "least_direct_gap_eV": 1.76, "density_g_per_cm3": 7.28, "volume_Å3_per_atom": 15.93, "magnetic_order": "antiferromagnetic", "kind_of_order_is_decided_in_this_method": true, "net_moment_μB_per_formula_unit": 0.0, "formation_energy_with_spin_orbit_eV_per_atom": -3.506, "band_gap_with_spin_orbit_eV": 1.68, "dimensions_of_bonding": 3, "is_polar": false, "nearest_neighbours_Å": {"Zr–O": 2.11, "Np–O": 2.24, "Ba–O": 2.72}, "neighbours": {"Ba": "11 O at 2.72 to 3.26 Å [1 more O at 3.40 Å]", "Np": "6 O at 2.24 Å [NpO₆ octahedron]", "Zr": "6 O at 2.11 Å [ZrO₆ octahedron]", "O1": "1 Zr at 2.11 Å, 1 Np at 2.24 Å and 3 Ba (1 at 2.72 and 2 at 3.06 Å)", "O2": "1 Zr at 2.11 Å, 1 Np at 2.24 Å and 4 Ba (2 at 2.84 to 2.85 and 2 at 3.24 to 3.26 Å)"}, "shortest_distances_of_other_pairs_Å": {"Ba–Zr": 3.71, "Ba–Np": 3.72}, "lowest_mixture_of_other_formulas": [{"formula": "BaNpO3", "space_group": "Pnma", "share_of_atoms": 0.5, "formation_energy_eV_per_atom": -3.433, "structure_is_by_analogy": true}, {"formula": "BaZrO3", "space_group": "Pm-3m", "share_of_atoms": 0.5, "formation_energy_eV_per_atom": -3.596, "structure_is_from": "the Materials Project"}], "energy_above_that_mixture_meV_per_atom": 11}, "notes_on_the_results": {"notes": ["The crystal's relaxation began in space group P-1 with 10 atoms in the primitive cell, and ended within 0.03 Å of the higher symmetry of space group C2/m.", "Through its 11 O, Ba shares faces with 4 Ba, 3 Np and 3 Zr, edges with 2 Ba, 1 Np and 1 Zr, and corners with 10 Ba. Through its 6 O, Np shares faces with 6 Ba, edges with 2 Ba, and corners with 6 Zr. Through its 6 O, Zr shares faces with 6 Ba, edges with 2 Ba, and corners with 6 Np."]}, "run_times": {"relaxation_and_ground_state": ["The learned potential PET-OMat, first guess at the structure, which DFT may not use (10 atoms): 11 s on 4 vCPUs (AMD EPYC).", "r²SCAN single point, 6 runs (10 atoms): from 16 s (48 k-points, light settings) to 1.7 min (4×4×4 k-mesh, spin-polarised) on 4 vCPUs (Intel Xeon), summing to 5.0 min.", "r²SCAN single point, 5 runs (20 atoms, spin-polarised, light settings): from 20 s (32 k-points) to 51 s (24 k-points) on 16 vCPUs, summing to 2.7 min.", "r²SCAN relaxation, 4 runs (spin-polarised): from 61 s (10 atoms, 6×6×6 k-mesh, 2 steps) to 2.7 min (20 atoms, 32 k-points, 14 steps) on 16 vCPUs, summing to 7.0 min.", "r²SCAN single point with band energies, 4 runs (20 atoms, spin-polarised): from 21 s (24 k-points, bands at 11 k-points) to 2.4 min (108 k-points, bands at 97 k-points) on 16 vCPUs, summing to 5.6 min.", "r²SCAN+SOC single point with band energies (20 atoms, 24 k-points, bands at 11 k-points): 14 min on 16 vCPUs (Intel Xeon).", "Together these used 8.0 vCPU-hours."]}}